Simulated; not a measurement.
{"formula": "Mn3Fe8Si5", "space_group": "Pm-3m", "property": "relaxed structure and formation energy", "method": {"name": "r²SCAN", "program": "dft", "known_error": "On magnetic metals in our tests, it missed measured formation enthalpies by 0.08 eV per atom and volumes by 2% on average. Its competing phases and elements may have used one too. Put on one zero, their energies agreed within 0.13 meV per atom in nine of ten, but about one magnetic run in fifty ended in another state."}, "notes": ["A learned potential took the relaxation's first steps, and DFT finished it. No distortion of lower symmetry was looked for, except any that an order of spins or orbitals brings, so the crystal may be unstable against one.", "The hull is built from a list of measured and predicted phases of these elements, in the same method. Most of those were relaxed by a learned potential and then loosely by DFT, which in a few left the potential's cell as it was.", "In our tests the cohesive energies of 22 transition metals missed by 0.4 eV per atom on average, and a compound carries its elements' errors in proportion.", "The states at the Fermi level are averaged over about 0.1 eV.", "A label such as Si1 counts that element's sites, in the structure's order.", "The formation energy is relative to antiferromagnetic δ-Mn (lower in r²SCAN than its usual form), ferromagnetic bcc Fe and diamond Si.", "Our list of phases has no other structure of this formula, so none was compared.", "r²SCAN puts the magnetic metals Cr, Fe and Co too low in energy beside many of their compounds, so one that has been made can seem unstable, most of all where that element is among its competing phases. In our tests, the formation energies of CoSb, Co₂P, Zr₂Co, HfCo₂, FeGe, FeSi and Cr₃Si lay about 0.1 to 0.2 eV per atom above measured ones, but those of Pt's alloys with Cr or Fe (CrPt₃, FePt, FePt₃ and Fe₃Pt) lay about as far below.", "r²SCAN can give a metal moments that are too large, or that the real one lacks, and can choose the wrong order."], "caution": "Some of these results are doubtful; see the notes after them.", "structure": {"cell": {"a": 5.539}, "sites": [["Mn", "3c", 0, 0.5, 0.5], ["Fe", "8g", 0.2459, 0.2459, 0.2459], ["Si", "1a", 0, 0, 0], ["Si", "1b", 0.5, 0.5, 0.5], ["Si", "3d", 0.5, 0, 0]], "relaxed_in": "r²SCAN", "before_relaxation": {"source": "a calculated one, made by putting other elements into a structure from the Materials Project or the Crystallography Open Database and relaxing it with the learned potential PET-OMat", "space_group": "Pm-3m", "cell": {"a": 5.549}, "sites": [["Mn", "3c", 0, 0.5, 0.5], ["Fe", "8g", 0.2465, 0.2465, 0.2465], ["Si", "1a", 0, 0, 0], ["Si", "1b", 0.5, 0.5, 0.5], ["Si", "3d", 0.5, 0, 0]]}}, "values": {"formation_energy_eV_per_atom": -0.21, "energy_above_hull_meV_per_atom": 86, "cohesive_energy_eV_per_atom": 4.61, "band_gap_eV": 0.0, "states_at_fermi_level_per_eV_per_atom": 0.36, "unenhanced_sommerfeld_coefficient_mJ_per_K2_per_mol_of_atoms": 0.86, "density_g_per_cm3": 7.35, "volume_Å3_per_atom": 10.62, "magnetic_order": "antiferromagnetic", "kind_of_order_is_decided_in_this_method": true, "net_moment_μB_per_formula_unit": 0.0, "dimensions_of_bonding": 3, "is_polar": false, "nearest_neighbours_Å": {"Fe–Si": 2.36, "Mn–Fe": 2.41}, "neighbours": {"Mn": "8 Fe at 2.41 Å and 6 Si at 2.77 Å", "Fe": "5 Si (1 at 2.36, 3 at 2.39 and 1 at 2.44 Å), 3 Mn at 2.41 Å and 6 Fe (3 at 2.72 and 3 at 2.82 Å)", "Si1": "8 Fe at 2.36 Å and 6 Si at 2.77 Å", "Si2": "8 Fe at 2.44 Å and 6 Mn at 2.77 Å", "Si3": "8 Fe at 2.39 Å, 4 Mn at 2.77 Å and 2 Si at 2.77 Å"}, "shortest_distances_of_other_pairs_Å": {"Mn–Mn": 3.92}, "lowest_mixture_of_other_formulas": [{"formula": "MnFeSi", "space_group": "Pnma", "share_of_atoms": 0.562, "formation_energy_eV_per_atom": -0.352, "structure_is_by_analogy": true}, {"formula": "Fe3Si", "space_group": "Pm-3n", "share_of_atoms": 0.375, "formation_energy_eV_per_atom": -0.217, "structure_is_from": "our own calculations"}, {"formula": "FeSi", "space_group": "P2_13", "share_of_atoms": 0.062, "formation_energy_eV_per_atom": -0.276, "structure_is_from": "the Materials Project"}], "energy_above_that_mixture_meV_per_atom": 86}, "notes_on_the_results": {"notes": ["The Fe₃Si in the mixture lies 15 meV per atom below a measured form, which is in space group Fm-3m (COD 9015475).", "In its magnetic order, a distortion shifts atoms by up to 0.02 Å, which is averaged out in the structure that is given."]}, "run_times": {"relaxation_and_ground_state": ["The learned potential PET-OMat, first guess at the structure, which DFT may not use (16 atoms): 8 s on 4 vCPUs (Intel Xeon).", "r²SCAN single point, 49 runs: from 5 s (16 atoms, 256 k-points, light settings) to 6.6 min (16 atoms, 256 k-points, spin-polarised, light settings) on 4 vCPUs, summing to 74 min.", "r²SCAN single point, 6 runs (16 atoms, 256 k-points, spin-polarised, light settings): 8 s to 1.7 min each on 16 vCPUs, summing to 4.1 min.", "r²SCAN relaxation, 2 runs (spin-polarised, 5 steps): 54 s (16 atoms, 256 k-points) and 2.4 min (32 atoms, 5×5×5 k-mesh) on 4 vCPUs (Intel Xeon).", "r²SCAN relaxation (32 atoms, 5×5×5 k-mesh, spin-polarised, 8 steps): 39 s on 16 vCPUs (Intel Xeon).", "r²SCAN single point, 3 runs (32 atoms, 128 k-points, spin-polarised, light settings): 90 s to 12 min each on 4 vCPUs, summing to 15 min.", "r²SCAN single point, 2 runs (32 atoms, spin-polarised): 64 s (320 k-points) and 82 s (128 k-points, light settings) on 16 vCPUs.", "r²SCAN single point (16 atoms, 256 k-points, spin-polarised, light settings): 3.7 min on 32 vCPUs (AMD EPYC).", "r²SCAN single point, 2 runs (32 atoms, spin-polarised): 14 s (320 k-points) and 2.2 min (128 k-points, light settings) on one H100 GPU.", "r²SCAN single point, with its SCF unconverged, 2 runs (spin-polarised, light settings): 3.9 min (32 atoms, 128 k-points) and 33 min (16 atoms, 256 k-points) on 4 vCPUs.", "r²SCAN relaxation, with its SCF unconverged (32 atoms, 5×5×5 k-mesh, spin-polarised, 1 step): 3.8 min on 16 vCPUs (AMD EPYC).", "r²SCAN relaxation (32 atoms, 5×5×5 k-mesh, spin-polarised, 13 steps): 28 min on 32 vCPUs (Intel Xeon).", "r²SCAN relaxation (32 atoms, 5×5×5 k-mesh, spin-polarised, 3 steps): 22 min on 4 vCPUs (AMD EPYC 7R43).", "r²SCAN relaxation (32 atoms, 320 k-points, spin-polarised, 2 steps): 2.1 min on 16 vCPUs (AMD EPYC).", "r²SCAN single point with band energies (32 atoms, 320 k-points, bands at 101 k-points, spin-polarised): 74 s on 16 vCPUs (AMD EPYC).", "Together these used 31 vCPU-hours and 2.5 min of an H100."]}}